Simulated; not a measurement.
{"formula": "Cs2Rb2HgSb2", "space_group": "R-3m", "property": "spin–orbit splittings at the band edges", "method": {"name": "r²SCAN with spin–orbit coupling", "program": "dft", "known_error": "In our tests on 11 semiconductors with no atom heavier than tellurium, r²SCAN's split-off energies were typically 5% under the measured ones (in Carrier and Wei, arXiv:cond-mat/0403409), while its gaps are usually too narrow, and its spin splittings have had only one test against measurement (Sakano et al., arXiv:1205.3005)."}, "notes": ["The bands, and so the gap, were made self-consistent with spin–orbit coupling, with no atom moved.", "The crystal has an inversion, which with time reversal keeps every level twofold, so no band's spins are split.", "Coordinates of k are in the reciprocal axes of the conventional cell.", "The remaining notes are on the crystal's structure and ground state.", "Without spin–orbit coupling, a narrow gap in r²SCAN+rVV10 of a compound of Sb, Te, Hg or Tl can be too wide as well as too narrow."], "values": {"r²SCAN_gap_without_the_coupling_eV": 1.11, "r²SCAN_gap_with_the_coupling_eV": 1.09, "valence_top_at": "zone-boundary point k = (0.5, 0, 0.5)", "conduction_bottom_at": "Γ", "valence_spin_splitting_meV": 0, "valence_spin_splitting_coefficient_α_eV_Å": 0, "conduction_spin_splitting_meV": 0, "conduction_spin_splitting_coefficient_α_eV_Å": 0}, "structure": {"cell": {"a": 6.261, "c": 31.573}, "sites": [["Cs", "6c", 0, 0, 0.205], ["Rb", "6c", 0, 0, 0.3782], ["Hg", "3a", 0, 0, 0], ["Sb", "6c", 0, 0, 0.0841]], "relaxed_in": "r²SCAN+rVV10", "starting_structure": "a calculated one from the Open Quantum Materials Database"}, "ground_state": {"method": "r²SCAN+rVV10", "program": "dft", "energy_above_hull_meV_per_atom": 5, "magnetic_order": "none"}, "notes_on_the_results": {"notes": ["Without the coupling, neither edge is a threefold level that lies clear of the other bands, so no split-off energy is given."]}, "run_times": {"this_property": ["r²SCAN single point, 2 runs (7 atoms): 6 s (32 k-points) and 9 s (108 k-points) on 4 vCPUs (AMD EPYC).", "r²SCAN single point with band energies, 2 runs (7 atoms, 32 k-points): 7 s (bands at 19 k-points) and 10 s (bands at 40 k-points) on 4 vCPUs (AMD EPYC).", "r²SCAN+SOC single point with band energies (7 atoms, 32 k-points, with a search for the band edges over many further k-points): 9 s on 16 vCPUs (AMD EPYC).", "Together these used 4.5 vCPU-minutes."]}}